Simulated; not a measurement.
{"material": "amorphous C₉₁H₉ at 2.639 g/cm³", "nominal_atomic_percent": {"C": 91.0, "H": 9.0}, "how_its_cells_were_made": "Learned potentials (NEPs) cooled 6 melts of about 109 atoms (starting temperature 4000 K) at 140 K/ps, at the stated density. Of several coolings of each, the amorphous one of lowest energy was annealed by the learned potential PET-MAD. The amorphous ones were 3 from NEP89. VASP, in r²SCAN+rVV10 without spin, then relaxed each glass's atoms at 0 K. Springs hindered gas molecules from forming while it was hot. The density is an input. So fast a quench leaves far more dangling bonds than a real film has, and the composition may really crystallise or unmix.", "cell": "Number 3 of 3. One cell's values scatter about the glass's.", "atoms_in_the_cell": {"C": 100, "H": 10}, "structure": {"method": "A learned potential's quench, last relaxed in r²SCAN+rVV10 by our DFT code.", "cubic_cell_side_angstrom": 9.134, "positions_angstrom": {"C": [[6.89, 5.29, 3.89], [7.73, 8.13, 1.15], [4.97, 6.61, 0.79], [4.59, 7.1, 4.68], [4.4, 4.52, 8.25], [1.26, 2.49, 8.08], [8.18, 8.04, 7.83], [1.81, 8.18, 5.1], [1.24, 6.29, 8.5], [3.9, 2.67, 6.22], [8.97, 3.9, 4.06], [7.52, 7.73, 3.66], [7.8, 7.83, 6.46], [8.77, 2.76, 4.84], [3.43, 0.24, 2.72], [8.95, 6.4, 2.26], [0.95, 4.91, 8.86], [8.73, 0.07, 1.19], [4.22, 2.6, 2.69], [2.29, 1.15, 3.45], [1.45, 6.74, 7.12], [4.63, 6.25, 5.88], [4.66, 1.16, 2.53], [6.98, 1.8, 2.64], [6.93, 3.63, 7.93], [1.52, 5.83, 4.75], [4.54, 6.77, 7.24], [7.23, 3.17, 2.39], [4.13, 3.48, 0.09], [6.05, 5.79, 1.58], [3.93, 3.59, 1.55], [1.24, 2.22, 1.4], [1.99, 1.43, 7.25], [1.52, 8.01, 6.5], [5.11, 4.95, 5.83], [1.11, 6.83, 1.84], [2.1, 3.84, 3.02], [3.04, 8.07, 2.02], [7.93, 4.32, 3.14], [7.31, 8.99, 4.31], [1.59, 4.37, 6.58], [4.78, 3.89, 6.85], [1.32, 3.89, 7.88], [0.82, 1.84, 0.13], [1.56, 7.13, 0.49], [6.42, 3.14, 5.37], [7.32, 1.18, 6.26], [3.76, 2.24, 8.77], [3.14, 3.16, 5.01], [7.75, 7.27, 8.94], [7.49, 5.87, 8.83], [1.9, 0.42, 4.77], [4.56, 1.31, 6.46], [4.5, 0.22, 3.65], [0.52, 4.5, 1.07], [7.06, 3.69, 1.11], [7.51, 8.96, 5.72], [7.45, 6.58, 4.46], [4.52, 9.0, 6.12], [6.28, 8.69, 1.48], [7.32, 4.97, 7.74], [1.34, 1.18, 5.91], [1.08, 0.18, 7.05], [2.95, 2.59, 3.59], [1.31, 3.54, 1.79], [3.05, 4.5, 2.04], [1.73, 3.54, 5.38], [3.44, 1.83, 7.38], [4.13, 7.02, 2.09], [8.54, 5.11, 1.92], [0.78, 2.41, 5.45], [0.1, 0.65, 0.04], [4.73, 6.59, 3.28], [6.43, 4.62, 5.21], [1.81, 7.07, 4.19], [7.47, 5.25, 6.29], [5.41, 8.05, 0.48], [5.83, 5.74, 2.92], [5.23, 8.75, 8.46], [4.57, 8.51, 4.83], [7.2, 1.2, 3.88], [1.95, 7.33, 2.78], [7.97, 7.4, 2.4], [1.53, 5.69, 6.18], [2.53, 8.07, 0.6], [4.68, 8.17, 7.27], [7.47, 2.11, 5.05], [1.23, 1.27, 2.44], [6.1, 3.04, 6.87], [9.09, 9.11, 7.98], [6.8, 2.94, 0.01], [5.96, 1.55, 7.01], [6.13, 1.06, 1.63], [4.56, 5.91, 8.46], [1.28, 4.42, 4.19], [5.89, 0.89, 8.34], [7.24, 5.15, 0.99], [7.6, 6.6, 5.8], [6.31, 1.62, 0.26], [0.27, 0.32, 2.37]], "H": [[8.39, 4.72, 5.98], [2.75, 5.34, 1.46], [3.63, 4.12, 4.79], [5.01, 3.12, 3.22], [8.05, 1.47, 7.02], [3.03, 8.56, 8.92], [3.53, 1.48, 0.37], [5.53, 2.77, 4.86], [6.0, 8.31, 2.45], [0.13, 8.87, 3.25]]}}, "density": {"method": "It's an input.", "g_per_cm3": 2.64}, "pressure": {"method": "The static pressure at that density, in r²SCAN+rVV10 by our DFT code.", "known_error": "It was within 1.5 GPa of VASP's in 19 films. It depends on the quench, and isn't a prediction of a deposited film's stress.", "gpa": 6.4}, "thermal_conductivity": {"method": "Calculated by the harmonic theory of Allen and Feldman, in r²SCAN+rVV10 without spin, by our plane-wave PAW DFT code. That relaxed the cell's atoms again at its volume, to 0.003 eV/Å, and found its force constants by perturbation theory, at 500 eV and the k-point (¼, ¼, ¼). They were interpolated to 4×4×4 wavevectors. The long-ranged forces of the Born charges are left out in this cell, where the filled and empty levels at that k-point, which may be a defect's, lie within 0.5 eV, and the levels there are smeared by 0.05 eV. A mode's diffusivity sums its couplings to the others by the heat flux, and we gave that sum's delta function a Gaussian's standard deviation of 2.7 meV, which is four spacings of the lower half of the modes. The modes have Bose–Einstein statistics, and the structure is frozen at every temperature. Anharmonicity, the long free paths of sound waves, any electrons' heat and a film's interfaces are left out.", "known_error": "It failed its check, and can read far too low. For 17 films of silicon nitride, silicon and carbon at room temperature, it gave a median 0.7 of the measured value, and 0.4 to 1.0 for eight in ten. It told them apart no better than one constant does. Hydrogenated silicon came out at a third of the measured value, and a bulk diamond-like carbon at under a tenth. Three carbon films read 0.8 to 1.5 at room temperature, and 0.4 to 0.9 at 100 K.", "cautions": ["Some of these results are doubtful; see the notes after them."], "at_300_k_w_per_m_k": 2.1, "along_x_y_and_z_at_300_k_w_per_m_k": [1.04, 2.65, 2.6], "by_temperature_w_per_m_k": {"100 K": 0.506, "150 K": 0.941, "200 K": 1.37, "250 K": 1.76, "300 K": 2.1, "400 K": 2.61, "500 K": 2.96, "600 K": 3.19}, "notes_on_the_results": {"cautions": ["In this cell, halving or doubling the Gaussian changes the value at 300 K by 11%.", "In this cell, halving or doubling the Gaussian changes the value at 100 K by 33%."]}}, "notes_on_the_results": {"remarks": ["3 of the 6 melts ended with crystallites or stacked layers, and are left out."]}, "run_times": ["r²SCAN+rVV10 relaxation, perturbation theory and Allen–Feldman sums in our DFT code (110 atoms): 342 s on 16 vCPUs (AMD EPYC)."]}